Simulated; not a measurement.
{"formula": "CaV3O7", "space_group": "Pnma", "property": "phonon spectrum", "method": {"name": "harmonic phonons by finite displacements in r²SCAN+U", "program": "The DFT code for the forces and phonopy 4.13 for the interpolation, with our own scripts for the force constants and sums", "known_error": "In our tests of r²SCAN on magnetic insulators, mostly with a U, the highest optical frequency at Γ, without any longitudinal shift, was typically 1% from the measured one and at worst 35% (17 crystals), and the entropy, which lacks the spins' part, up to 22% too low (4)."}, "notes": ["The force constants are from frozen waves at 8 distinct wavevectors, on a superlattice that is at least 10 Å across.", "The LO–TO splitting is from Born charges and ε∞ found by perturbation theory with PBEsol+U, on the crystal as relaxed in PBEsol+U, with a U of 2.4 eV on V, so the longitudinal modes and the highest frequency are less sure than the rest.", "The optical frequencies at Γ are without the shift of the longitudinal modes.", "The sums over the modes are given whether or not the crystal survives to each temperature, and leave out anharmonicity, thermal expansion and the spins' part.", "An instability between the calculated wavevectors could be missed, as could a weak one to a uniform strain.", "The Debye temperature is that of a Debye spectrum with the same mean frequency, and can lie far from the usual one, which rests on the sound waves.", "The dispersion's lines are in the reciprocal axes of the conventional cell, and run from Γ up to the wave that doubles the primitive cell. A point with * is interpolated, which is least sure for the lowest branches, and can make a real mode imaginary. At ζ = 0 the longitudinal modes have their shift for that direction. Only the lowest and the highest modes are listed, and … stands for the rest.", "Wavevectors q are in the reciprocal axes of the conventional cell.", "The remaining notes are on the crystal's structure and ground state.", "r²SCAN+U can choose the wrong magnetic order, or give one to a crystal that really has none.", "A U can give moments to a compound with one d electron that really has none, as it does the metal SrVO₃, and VO₂, whose ions really pair."], "caution": "The crystal's structure or ground state is in some doubt; see the notes after the results.", "structure": {"cell": {"a": 10.517, "b": 10.344, "c": 5.275}, "sites": [["Ca", "4c", 0.0818, 0.25, 0.1933], ["V", "4c", 0.2893, 0.25, 0.7026], ["V", "8d", 0.1865, 0.5214, 0.7113], ["O", "4c", 0.4433, 0.25, 0.6872], ["O", "8d", 0.0401, 0.5683, 0.7298], ["O", "8d", 0.22, 0.1198, 0.4698], ["O", "8d", 0.226, 0.12, 0.9454]], "relaxed_in": "r²SCAN+U (U = 1 eV on V)", "starting_structure": "a measured one from the Crystallography Open Database"}, "values": {"has_imaginary_modes": false, "highest_frequency_cm-1": 1072, "optical_frequencies_at_gamma_cm-1": [60, 73, 89, 92, 98, 100, 108, 112, 116, 117, 137, 137, 139, 153, 157, 158, 159, 167, 169, 170, 183, 184, 185, 187, 188, 190, 191, 194, 194, 204, 204, 208, 209, 210, 221, 221, 222, 222, 230, 232, 233, 235, 236, 269, 269, 277, 280, 284, 289, 293, 295, 297, 297, 302, 303, 311, 314, 325, 328, 329, 331, 332, 332, 333, 334, 341, 348, 348, 351, 387, 387, 390, 396, 397, 402, 406, 408, 429, 431, 432, 432, 434, 442, 442, 446, 478, 481, 492, 493, 499, 503, 515, 515, 516, 516, 540, 540, 546, 546, 552, 554, 556, 559, 583, 588, 589, 589, 653, 656, 658, 664, 665, 688, 689, 696, 702, 713, 947, 957, 959, 968, 968, 995, 995, 998, 1006, 1019, 1034, 1068], "highest_longitudinal_frequency_at_gamma_cm-1": 1069, "frequencies_at_zone_boundary_cm-1": {"q = (1/2, 0, 0)": [36, 36, 53, 53, 69, 69, 89, 89, 93, 93, 113, 113, 131, 131, 141, 141, 157, 157, 166, 166, 172, 172, 176, 176, 181, 181, 191, 191, 191, 191, 197, 197, 199, 199, 208, 208, 214, 214, 221, 221, 227, 227, 236, 236, 243, 243, 274, 274, 278, 278, 280, 280, 295, 295, 301, 301, 308, 308, 310, 310, 326, 326, 333, 333, 334, 334, 339, 339, 344, 344, 344, 344, 387, 387, 394, 394, 402, 402, 405, 405, 431, 431, 432, 432, 438, 438, 442, 442, 479, 479, 493, 493, 510, 510, 515, 515, 518, 518, 540, 540, 546, 546, 555, 555, 556, 556, 586, 586, 589, 589, 656, 656, 660, 660, 680, 680, 692, 692, 701, 701, 954, 954, 964, 964, 984, 984, 1002, 1002, 1026, 1026, 1072, 1072], "q = (0, 1/2, 0)": [53, 53, 55, 55, 81, 81, 85, 85, 114, 114, 118, 118, 137, 137, 138, 138, 155, 155, 156, 156, 163, 163, 167, 167, 184, 184, 188, 188, 191, 191, 196, 196, 208, 208, 211, 211, 215, 215, 217, 217, 225, 225, 232, 232, 233, 233, 249, 249, 282, 282, 289, 289, 300, 300, 301, 301, 303, 303, 310, 310, 322, 322, 326, 326, 332, 332, 340, 340, 355, 355, 360, 360, 370, 370, 373, 373, 417, 417, 418, 418, 420, 420, 431, 431, 456, 456, 457, 457, 477, 477, 477, 477, 494, 494, 496, 496, 537, 537, 537, 537, 567, 567, 570, 570, 572, 572, 572, 572, 610, 610, 655, 655, 665, 665, 689, 689, 699, 699, 711, 711, 952, 952, 962, 962, 990, 990, 1005, 1005, 1011, 1011, 1046, 1046], "q = (1/2, 1/2, 0)": [57, 57, 57, 57, 75, 75, 75, 75, 121, 121, 121, 121, 136, 136, 136, 136, 156, 156, 156, 156, 175, 175, 175, 175, 180, 180, 180, 180, 192, 192, 192, 192, 205, 205, 205, 205, 219, 219, 219, 219, 230, 230, 230, 230, 239, 239, 239, 239, 287, 287, 287, 287, 300, 300, 300, 300, 306, 306, 306, 306, 324, 324, 324, 324, 338, 338, 338, 338, 357, 357, 357, 357, 371, 371, 371, 371, 418, 418, 418, 418, 422, 422, 422, 422, 456, 456, 456, 456, 477, 477, 477, 477, 496, 496, 496, 496, 537, 537, 537, 537, 569, 569, 569, 569, 572, 572, 572, 572, 631, 631, 631, 631, 670, 670, 670, 670, 696, 696, 696, 696, 958, 958, 958, 958, 1000, 1000, 1000, 1000, 1036, 1036, 1036, 1036], "q = (1/2, 0, 1/2)": [78, 78, 91, 91, 98, 98, 101, 101, 124, 124, 126, 126, 127, 127, 135, 135, 144, 144, 159, 159, 166, 166, 172, 172, 182, 182, 191, 191, 198, 198, 200, 200, 200, 200, 214, 214, 220, 220, 223, 223, 228, 228, 229, 229, 268, 268, 275, 275, 277, 277, 277, 277, 280, 280, 287, 287, 304, 304, 312, 312, 315, 315, 318, 318, 348, 348, 349, 349, 356, 356, 357, 357, 407, 407, 410, 410, 414, 414, 416, 416, 431, 431, 433, 433, 453, 453, 453, 453, 490, 490, 490, 490, 506, 506, 506, 506, 536, 536, 537, 537, 572, 572, 573, 573, 583, 583, 583, 583, 626, 626, 632, 632, 656, 656, 663, 663, 686, 686, 687, 687, 969, 969, 970, 970, 987, 987, 988, 988, 1006, 1006, 1008, 1008], "q = (0, 1/2, 1/2)": [80, 80, 90, 90, 103, 103, 107, 107, 123, 123, 125, 125, 131, 131, 134, 134, 146, 146, 152, 152, 171, 171, 175, 175, 178, 178, 184, 184, 198, 198, 202, 202, 204, 204, 206, 206, 220, 220, 222, 222, 235, 235, 235, 235, 260, 260, 271, 271, 274, 274, 278, 278, 298, 298, 302, 302, 306, 306, 307, 307, 319, 319, 323, 323, 326, 326, 328, 328, 359, 359, 373, 373, 398, 398, 400, 400, 413, 413, 422, 422, 442, 442, 443, 443, 448, 448, 451, 451, 491, 491, 491, 491, 511, 511, 512, 512, 530, 530, 531, 531, 554, 554, 556, 556, 597, 597, 597, 597, 624, 624, 638, 638, 652, 652, 667, 667, 680, 680, 697, 697, 955, 955, 977, 977, 987, 987, 995, 995, 999, 999, 1011, 1011], "q = (0, 0, 1/2)": [82, 82, 88, 88, 94, 94, 102, 102, 123, 123, 128, 128, 134, 134, 135, 135, 145, 145, 159, 159, 168, 168, 174, 174, 181, 181, 186, 186, 186, 186, 196, 196, 206, 206, 215, 215, 218, 218, 225, 225, 231, 231, 236, 236, 268, 268, 272, 272, 275, 275, 279, 279, 284, 284, 286, 286, 302, 302, 311, 311, 313, 313, 324, 324, 344, 344, 352, 352, 352, 352, 360, 360, 407, 407, 410, 410, 414, 414, 416, 416, 430, 430, 433, 433, 450, 450, 455, 455, 490, 490, 490, 490, 505, 505, 506, 506, 536, 536, 537, 537, 570, 570, 574, 574, 583, 583, 583, 583, 621, 621, 638, 638, 651, 651, 665, 665, 670, 670, 712, 712, 957, 957, 978, 978, 982, 982, 993, 993, 998, 998, 1015, 1015], "q = (1/2, 1/2, 1/2)": [87, 87, 87, 87, 104, 104, 104, 104, 122, 122, 122, 122, 130, 130, 130, 130, 151, 151, 151, 151, 173, 173, 173, 173, 184, 184, 184, 184, 195, 195, 195, 195, 209, 209, 209, 209, 221, 221, 221, 221, 235, 235, 235, 235, 263, 263, 263, 263, 277, 277, 277, 277, 301, 301, 301, 301, 307, 307, 307, 307, 321, 321, 321, 321, 326, 326, 326, 326, 366, 366, 366, 366, 400, 400, 400, 400, 417, 417, 417, 417, 443, 443, 443, 443, 450, 450, 450, 450, 491, 491, 491, 491, 511, 511, 511, 511, 530, 530, 530, 530, 555, 555, 555, 555, 597, 597, 597, 597, 632, 632, 632, 632, 663, 663, 663, 663, 681, 681, 681, 681, 968, 968, 968, 968, 993, 993, 993, 993, 1004, 1004, 1004, 1004]}, "dispersion_cm-1": {"(ζ, 0, 0)": {"ζ = 0": [0, 0, 0, 60, 73, 89, 92, 98, 100, 108, 112, 116, 117, 137, 137, 139, 153, "…", 1006, 1019, 1034, 1068, 1069], "ζ = 1/4*": [21, 24, 27, 59, 72, 86, 90, 94, 96, 97, 112, 115, 124, 137, 138, "…", 1005, 1021, 1032, 1070, 1070], "ζ = 1/2": [36, 36, 53, 53, 69, 69, 89, 89, 93, 93, 113, 113, 131, 131, 141, 141, 157, 157, 166, 166, 172, 172, 176, 176, 181, 181, 191, 191, 191, 191, "…", 964, 964, 984, 984, 1002, 1002, 1026, 1026, 1072, 1072]}, "(0, ζ, 0)": {"ζ = 0": [0, 0, 0, 60, 73, 89, 92, 98, 100, 108, 112, 116, 117, 137, 137, 139, 153, "…", 998, 1006, 1019, 1034, 1068], "ζ = 1/4*": [26, 28, 63, 66, 76, 76, 84, 93, 100, 103, 120, 120, 126, 127, 146, "…", 1004, 1009, 1017, 1035, 1062], "ζ = 1/2": [53, 53, 55, 55, 81, 81, 85, 85, 114, 114, 118, 118, 137, 137, 138, 138, 155, 155, 156, 156, 163, 163, 167, 167, 184, 184, 188, 188, 191, 191, "…", 962, 962, 990, 990, 1005, 1005, 1011, 1011, 1046, 1046]}, "(0, 0, ζ)": {"ζ = 0": [0, 0, 0, 60, 73, 89, 92, 98, 100, 108, 113, 116, 117, 137, 137, 139, 153, "…", 998, 1006, 1019, 1034, 1069], "ζ = 1/4*": [46, 49, 83, 92, 94, 95, 105, 105, 106, 109, 114, 118, 131, 134, 143, 145, 145, "…", 993, 1001, 1012, 1022, 1047], "ζ = 1/2": [82, 82, 88, 88, 94, 94, 102, 102, 123, 123, 128, 128, 134, 134, 135, 135, 145, 145, 159, 159, 168, 168, 174, 174, 181, 181, 186, 186, 186, 186, "…", 978, 978, 982, 982, 993, 993, 998, 998, 1015, 1015]}}, "density_of_states": {"bin_width_cm-1": 100, "percent_of_modes": [5, 19, 18, 15, 14, 12, 8, 1, 0, 6, 3]}, "mean_frequency_cm-1": 402, "mean_frequency_by_element_cm-1": {"Ca": 212, "V": 364, "O": 445}, "debye_temperature_of_the_mean_frequency_K": 771, "widest_gap_cm-1": 231, "branch_groups": [{"branches": 120, "range_cm-1": [0, 716], "kinetic_energy_percent": {"O": 62, "V": 28}}, {"branches": 12, "range_cm-1": [947, 1072], "kinetic_energy_percent": {"O": 75, "V": 25}}], "zero_point_energy_meV_per_atom": 74.7, "vibrational_free_energy_meV_per_atom": {"50 K": 75, "100 K": 73, "200 K": 65, "298 K": 50, "600 K": -30, "1000 K": -190}, "vibrational_entropy_J_per_K_mol_atoms": {"50 K": 1.0, "100 K": 4.0, "200 K": 11.3, "298 K": 17.8, "600 K": 32.3, "1000 K": 44.2}, "isochoric_heat_capacity_J_per_K_mol_atoms": {"50 K": 2.3, "100 K": 7.1, "200 K": 14.2, "298 K": 18.2, "600 K": 22.6, "1000 K": 24.0}, "isochoric_specific_heat_at_298_K_J_per_g_K": 0.655, "mean_on_site_force_constant_N_per_m": {"Ca": 121, "V": 576, "O": 248}, "rms_displacement_along_one_axis_at_298_K_Å": {"Ca": 0.088, "V": 0.074, "O": 0.1}, "rms_displacement_along_one_axis_at_0_K_Å": {"Ca": 0.048, "V": 0.038, "O": 0.06}, "rms_displacement_by_axis_at_298_K_Å": {"Ca": {"a": 0.088, "b": 0.082, "c": 0.093}, "V": {"a": 0.088, "b": 0.064, "c": 0.067}, "O": {"a": 0.103, "b": 0.097, "c": 0.099}}}, "ground_state": {"method": "r²SCAN+U", "program": "dft", "energy_above_hull_meV_per_atom": 1, "magnetic_order": "antiferromagnetic", "kind_of_order_is_decided_in_this_method": false}, "notes_on_the_results": {"notes": ["The zone's boundary is listed only where a wave doubles the cell. The softest mode there has 52% of its kinetic energy on V, 38% on O and 11% on Ca, and moves the atoms mostly along c.", "The forces are those of its calculated antiferromagnetic order at 0 K.", "The remaining notes are on the crystal's structure and ground state.", "The magnetic order is undecided, since the lowest states are too close to rank with confidence."]}, "run_times": {"this_property": ["r²SCAN+U single point, 159 runs (spin-polarised): from 64 s (44 atoms, 64 k-points) to 6.1 min (88 atoms, 32 k-points) on 16 vCPUs, summing to 10 h.", "PBEsol+U single point, 3 runs (44 atoms, spin-polarised): from 15 s (24 k-points) to 30 s (72 k-points) on 16 vCPUs (AMD EPYC), summing to 63 s.", "PBEsol+U search for the lowest filling of the orbitals (44 atoms, 4 k-points, spin-polarised, light settings): 23 s on 4 vCPUs (AMD EPYC).", "PBEsol+U relaxation (44 atoms, 24 k-points, spin-polarised, 7 steps): 39 s on 16 vCPUs (AMD EPYC).", "PBEsol+U single point with band energies, 2 runs (44 atoms, 72 k-points, spin-polarised): 53 s (bands at 36 k-points) and 81 s (bands at 69 k-points) on 16 vCPUs (AMD EPYC).", "PBEsol+U DFPT permittivity and Born charges with their ground state (44 atoms, 45 k-points, 96-point k-mesh for the field's response in a reduced basis, spin-polarised): 10 min on 32 vCPUs (AMD EPYC).", "phonopy, phonon spectrum and thermal properties from given force constants (44 atoms): 10 s on 4 vCPUs (AMD EPYC).", "phonopy, phonon density of states from given force constants (44 atoms): 5 s on 4 vCPUs (AMD EPYC).", "phonopy, phonon dispersion from given force constants (44 atoms): 3 s on 4 vCPUs (AMD EPYC).", "Together these used 170 vCPU-hours."]}}